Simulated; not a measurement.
{"formula": "La4Bi2N2Se", "space_group": "C2/m", "property": "orbital make-up of the electronic states", "method": {"name": "r²SCAN+rVV10, with Löwdin's projections of the states", "program": "our DFT code", "known_error": "In our tests on 61 crystals, our DFT code and VASP agreed within 0.05 eV on a centre and 1 point on a share nine times in ten, but another choice of orbitals often changes a share by 10 to 60% of itself, and typically moves a centre by 0.1 eV, or by 0.3 for an early metal's d and 0.7 for a metal's p."}, "notes": ["Our DFT code projects the states on free atoms' orbitals, made orthogonal by Löwdin's method, and our own script averages over energy, so counts and shares are approximate.", "A shell's centre is the mean energy of the middle 80% of its filled states, over all its element's atoms, and its marks are the means around their 10% and 90% points. Its count includes its share of the bonds, so a formally empty shell has one too.", "What a shell has below the lowest energy that is counted, as in the 2s bands of N, O and F, is left out, so its count can be short.", "Energies are from the Fermi level, and states are counted down to −12 eV, or −17 for Bi 6s. A shell may have gaps between its marks, so its centre is a mean and needn't be a level. Weight in a distant band can pull a mark far out, and the centre too.", "Densities of states are of both spins, and are converged to about 5%, except beside narrow peaks and in dips. Those at the Fermi level are averaged over about 0.1 eV, so beside a steep edge they take in its tail.", "The rest of the states lies in shells that aren't named, such as most elements' outer s, or in no orbital, as between the atoms. Most metals' empty p shells aren't projected on, so their neighbours' counts and shares take in part of that weight.", "The d shell of La is wide enough to take in part of the neighbours' states, so its weight in the filled states and at the Fermi level can be too high.", "The f shell of La is empty in the free atom, so its count is mixed in from other states, and its weight in the filled states and at the Fermi level depends much on the projection.", "These states are calculated without spin–orbit coupling, which would split Bi 6p and Se 4p."], "values": {"filled_shells": {"La 5d": {"electrons_per_atom": 1.7, "centre_eV": -2.82, "lower_mark_eV": -6.3, "upper_mark_eV": -1.3}, "La 4f": {"electrons_per_atom": 0.2, "centre_eV": -2.14, "lower_mark_eV": -3.9, "upper_mark_eV": -0.8}, "Bi 6s": {"electrons_per_atom": 1.7, "centre_eV": -10.57, "lower_mark_eV": -11.3, "upper_mark_eV": -9.2}, "Bi 6p": {"electrons_per_atom": 3.6, "centre_eV": -1.99, "lower_mark_eV": -3.3, "upper_mark_eV": -0.8}, "N 2p": {"electrons_per_atom": 3.8, "centre_eV": -2.56, "lower_mark_eV": -3.2, "upper_mark_eV": -1.7}, "Se 4p": {"electrons_per_atom": 4.5, "centre_eV": -3.78, "lower_mark_eV": -4.3, "upper_mark_eV": -2.3}}, "states_at_the_fermi_level_per_eV_per_atom": 0.23, "mean_states_per_eV_per_atom_in_ranges_from_the_fermi_level": {"−1.5 to 0 eV": 0.29, "−0.3 to 0 eV": 0.17, "0 to 0.3 eV": 0.28, "0 to 1.5 eV": 0.35}, "shares_at_the_fermi_level_percent": {"Bi 6p": 46, "La 5d": 34, "La 4f": 6, "N 2p": 3, "Bi 6s": 1, "the rest": 8}, "states_at_the_fermi_level_per_eV_per_atom_of_its_element": {"La 5d": 0.18, "La 4f": 0.03, "Bi 6s": 0.014, "Bi 6p": 0.48, "N 2p": 0.034, "Se 4p": 0.01}}, "structure": {"cell": {"a": 15.919, "b": 4.311, "c": 8.627, "beta": 116.19}, "sites": [["La", "4i", 0.2207, 0, 0.139], ["La", "4i", 0.4741, 0, 0.2221], ["Bi", "4i", 0.1064, 0, 0.5477], ["N", "4i", 0.3247, 0, 0.0166], ["Se", "2a", 0, 0, 0]], "relaxed_in": "r²SCAN+rVV10", "starting_structure": "a calculated one from the Alexandria database"}, "ground_state": {"method": "r²SCAN+rVV10", "program": "our DFT code", "energy_above_hull_meV_per_atom": 51, "magnetic_order": "none"}, "notes_on_the_results": {"notes": ["Within 1.5 eV of the Fermi level the density of states, per eV and atom and averaged over about 0.1 eV, is highest (0.69) at −1.05 eV. It stays above half of that from −1.28 to −0.78 eV. Within 1.5 eV of the Fermi level it is lowest (0.079) at −0.50 eV."]}, "run_times": {"this_property": ["Our DFT code, r²SCAN+rVV10 single point with density of states (9 atoms, 405 k-points, 2,304-point k-mesh for the density of states): 69 s on 16 vCPUs (AMD EPYC)."]}}